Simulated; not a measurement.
{"property": "capture of carriers at a defect's level", "host": "monoclinic HfO₂", "formula": "HfO2", "space_group": "P2_1/c", "defect": "N on a site of O next to Si on a site of Hf", "symbol": "N_O–Si_Hf", "level": "(+1/0)", "lies_on": "site 1 of O's 2 kinds (4 Hf at a mean 2.20 Å in the crystal)", "series": ["Capture at the levels of N_O–Si_Hf in monoclinic HfO₂", "Capture at the (+1/0) level of N_O in monoclinic HfO₂, alone and with a neighbouring defect", "Capture at the (+1/0) level of Si_Hf in monoclinic HfO₂, alone and with a neighbouring defect"], "method": "Every value is calculated by DFT, and not measured, in our plane-wave PAW DFT code. Each is under its method's name: the screened hybrid HSE06; DD-r²SCAN, which is r²SCAN with a share of 1/ε∞ = 0.22 of unscreened exact exchange; the middle-range hybrid HISS; or plain r²SCAN, whose gap is too narrow. The cell has 144 sites, on r²SCAN's lattice, with one mean-value k-point and smooth cutoffs centred on 510 eV (HSE06 and HISS) and 540 eV (DD-r²SCAN and r²SCAN). Each charge's start came from a search of many sites, shapes and spins in r²SCAN and HSE06, on an earlier build. HSE06 relaxed those starts. To find two states that a downhill path joins, one charge's structure is then given the other charge and relaxed. Each method relaxed both states at those spins, and followed each along the line through the minima, with closed shells kept unpolarised. Lower electronic states were searched for at both minima's structures, and not at the other points. The points take a looser SCF tolerance than the default, which moved a test's energy by under 0.2 meV. Where the carrier leaves its orbital on the defect, the difference of the two curves is extended as a straight line. Levels have Kumagai and Oba's correction (Phys. Rev. B 89, 195205), and count from that method's own band edges. The ions beyond the cell are added, as a second vibration that a point charge displaces, to the relaxation energies, Huang–Rhys factors, light, barriers and cross-sections. Cross-sections follow Alkauskas, Yan and Van de Walle (Phys. Rev. B 90, 075202), on each method's anharmonic curves. All take HSE06's electron–phonon coupling with the bands within 26 meV of the edge, uncorrected for the cell's charge, and a point charge's Sommerfeld factor at HSE06's harmonic mean mass. That analysis is by our own code. There is no spin–orbit coupling, dispersion term, vibrational entropy or narrowing of the gap by vibrations.", "lab_check": {"result": "This kind missed most of the marks that were set before it was compared with measurements. Only its levels passed. The figures are HSE06's, mostly for Si, Ge and GaN, and no gate oxide or silicon nitride was checked.", "levels": "Passed in HSE06 and DD-r²SCAN, and missed in the other two. 55 of 57 were found, and missed by 0.13 eV on average (10% of the gap), and by up to 0.67. DD-r²SCAN's missed by 0.13, HISS's by 0.18 and r²SCAN's by 0.28. Differences within a host missed by 0.14 eV, which is 90% of their mean size, though those over 0.2 eV had the right sign in 93% of pairs. The only three in oxides (Ga₂O₃ and ZnO) were all about 0.4 eV too shallow (34 to 71% of their depth). HSE06's gaps of GaN and AlN are 8% too narrow, and the other hybrids' 5 to 16% too wide. Oxides' gaps may be further off.", "relaxation_energies": "Missed. 20 were too large by 0.17 eV on average (53% of the measured mean), as an offset and not a factor, and the other hybrids' were larger still. In GaN about 0.07 eV of that comes from how the measured ones are defined. Changes within a host were good to 28%, and those over 0.1 eV had the right sign in 96% of pairs. Ten phonon energies were 37% too low, largely as they leave out the ions beyond the cell.", "light": "Missed. All 16 energies were too low, by 0.45 eV on average (17%; DD-r²SCAN's missed by 12% and HISS's by 11%) and by up to 1.3 in ZnO, though changes over 0.2 eV within a host all had the right sign. Ten widths in GaN were within 11% on average, but their order was unreliable.", "cross_sections": "Missed badly. 30 of 44 got a value. The 16 that release under three times their relaxation energy were off by a median factor of 10, and by up to 10⁵. The other 14 were off by a median factor of about 6,000, and by up to 10¹⁰ or more, nearly all too low, as were all 7 at attractive centres.", "barriers": "Missed. The cross-sections' own had a value for only 11, which missed by 0.02 eV on average, or as much as their size. Of the 16 classical barriers on the curves, 8 were under 0.1 eV, and the rest were 0.12 to 2.3 eV. So a high barrier or a small cross-section here doesn't show that the real capture is slow."}, "known_error": "A random sample, of 69 levels of 25 defects, was repeated in HSE06 in a cell about twice as large, at one k-point. In gaps over 2 eV the levels moved by 0.3% of the gap on average, the relaxation energies by 1.5% of their mean and the barriers by 5% of theirs. In narrower gaps those were 1.3%, 7% and 27%, the last mostly in a few cases. Cross-sections typically moved under twofold, but at worst by over 10⁵ (in Ge). By the later, fuller set of those repeats, about one in nine distances between the minima, and one in seven Huang–Rhys factors, moved by 10% or more. Searching 26 crossings in all coordinates changed their barriers by about 20% of their mean, and lowered 5 by over 0.1 eV. In a small cell, VASP's HSE06 repeated 172 sums of the two relaxation energies to 0.3% of their mean in the wider gaps, and to 0.5% in the narrower. In one more it ended in another electronic state, and was 55% higher. A barrier that rests on an extended curve is rough. Searching 61 defects again, with three times the random moves, found a lower state at 7 of their 183 stable charges (4%).", "definitions": "Q is the mass-weighted distance along the straight line from the higher charge's minimum (x = 0) to the lower's (x = 1). A charge's relaxation energy is its energy at the other's structure above its own minimum. Its phonon energy is from the cell's curvature along Q about that minimum, and its Huang–Rhys factor counts the phonons in its relaxation. A barrier on the curves is the least classical energy at which the two states meet, with the carrier at its band's edge. Tunnelling or a crossing off the line can make a real activation energy far lower, and a repulsive centre's field adds to it. Marcus's is (released − λ)²/4λ, for the mean relaxation energy λ, where the two are within twofold. A capture is inverted if it releases more than the final charge's relaxation energy. Light's energies are vertical ones, between the level and that band's edge. They're given where they lie in the gap and both charges keep the carrier on the defect, and don't show that it glows. A width is at half height, for a Gaussian. It takes one vibration along the line for all those in the cell, and so is narrower than they would give wherever soft and stiff ones both take part. A cross-section is for direct capture by many phonons alone, into one final structure, and is the coefficient over √(3kT/m), with the density-of-states mass. It leaves out capture through excited or hydrogen-like states, other vibrations, Auger capture and light, so a real one can be far larger. The carrier is taken to be in its band, though many oxides trap holes by themselves. A host's atom between the sites, with an empty site beside it, has sometimes just swung aside by about 1 Å, with its bonds whole. A small v is a vacancy.", "notes_with_values_in_HSE06_unless_they_name_another_method": ["In this host HSE06 traps a hole with no defect, about 0.11 eV from its band's edge. So a defect binds one only by as much as its level is deeper than that.", "Some of these results are doubtful; see the notes after them."], "band_gap_eV": {"HSE06": 5.72, "DD-r²SCAN": 6.58, "HISS": 6.58, "r²SCAN": 4.59}, "level_above_valence_band_eV": {"HSE06": 2.44, "DD-r²SCAN": 2.68, "HISS": 2.95, "r²SCAN": 1.47}, "distance_between_the_minima_u½Å": {"HSE06": 4.35, "DD-r²SCAN": 4.46, "HISS": 4.56, "r²SCAN": 4.27}, "longest_move_of_an_atom_Å": {"HSE06": 0.65, "DD-r²SCAN": 0.66, "HISS": 0.69, "r²SCAN": 0.62}, "part_of_each_relaxation_energy_from_ions_beyond_the_cell_eV": 0.28, "states": [{"charge": 1, "net_spin_μB": 0, "structure_in_HSE06": "One Si lies 0.59 Å from a 7-fold site of Hf, with 3 O at 1.63 to 1.68 Å and 1 N at 1.75 Å. One N lies between the sites, with 1 O at 1.51 Å, 1 Si at 1.75 Å and 2 Hf at 2.31 to 2.80 Å. A 4-fold site of O is empty, 2.48 Å from the Si and 1.17 Å from the N. Those two atoms are 1.75 Å apart.", "relaxation_energy_eV": {"HSE06": 2.76, "DD-r²SCAN": 2.84, "HISS": 3.17, "r²SCAN": 2.09}, "phonon_energy_meV": {"HSE06": 61, "DD-r²SCAN": 60, "HISS": 66, "r²SCAN": 54}, "Huang_Rhys_factor": {"HSE06": 44.0, "DD-r²SCAN": 46.0, "HISS": 47.0, "r²SCAN": 37.0}}, {"charge": 0, "net_spin_μB": 1, "structure_in_HSE06": "One Si lies 0.56 Å from a 7-fold site of Hf, with 3 O at 1.64 to 1.71 Å and 1 N at 1.77 Å. One N lies 0.63 Å from a 4-fold site of O, with 1 Si at 1.77 Å, 3 Hf at 2.38 to 2.78 Å and 6 O at 2.39 to 2.98 Å. Those two atoms are 1.77 Å apart.", "relaxation_is_a_rough_one_from_an_extended_curve_in": "r²SCAN", "relaxation_energy_eV": {"HSE06": 3.28, "DD-r²SCAN": 3.55, "HISS": 3.62, "r²SCAN": 3.42}, "phonon_energy_meV": {"HSE06": 33, "DD-r²SCAN": 33, "HISS": 34, "r²SCAN": 33}, "Huang_Rhys_factor": {"HSE06": 93.0, "DD-r²SCAN": 100.0, "HISS": 100.0, "r²SCAN": 98.0}}], "electron_capture": {"reaction": "N_O–Si_Hf(+1) + e⁻ → N_O–Si_Hf(0)", "centre": "attractive", "energy_released_eV": {"HSE06": 3.28, "DD-r²SCAN": 3.9, "HISS": 3.63, "r²SCAN": 3.12}, "barrier_rests_on_an_extended_curve_in": "HSE06, DD-r²SCAN, HISS and r²SCAN", "barrier_on_the_curves_eV": {"HSE06": 0.01, "DD-r²SCAN": 0.0, "HISS": 0.03, "r²SCAN": 0.01}, "Marcus's_barrier_eV": {"HSE06": 0.01, "DD-r²SCAN": 0.04, "HISS": 0.0, "r²SCAN": 0.01}, "emitted_light_eV": {"DD-r²SCAN": 0.35}, "no_cross_section": "No usable electron–phonon coupling was obtained."}, "hole_capture": {"reaction": "N_O–Si_Hf(0) + h⁺ → N_O–Si_Hf(+1)", "centre": "neutral", "energy_released_eV": {"HSE06": 2.44, "DD-r²SCAN": 2.68, "HISS": 2.95, "r²SCAN": 1.47}, "barrier_on_the_curves_eV": {"HSE06": 0.02, "DD-r²SCAN": 0.01, "HISS": 0.01}, "Marcus's_barrier_eV": {"HSE06": 0.03, "DD-r²SCAN": 0.02, "HISS": 0.01, "r²SCAN": 0.15}, "absorbed_light_that_frees_the_carrier_eV": {"DD-r²SCAN": 6.23, "HISS": 6.56}, "doubts_on_the_cross_section": "The coupling along the line is very weak, as it is where symmetry forbids it, so other vibrations, or a band just past the edge, may carry the capture. The coupling was taken at a minimum beyond the stretch over which the curves follow one orbital, so it may be another orbital's.", "direct_multiphonon_cross_section_at_300_K_cm²": {"HSE06": 1.9e-16, "DD-r²SCAN": 3.6e-16, "HISS": 3.1e-16, "r²SCAN": 4.6e-18}, "its_range_among_the_hybrids_in_decades": 0.3, "in_HSE06": {"coupling_eV_per_u½Å": 0.0024, "coupling_taken_at": "N_O–Si_Hf(+1)", "Sommerfeld_factor_at_300_K": 1.0, "coefficient_at_300_K_cm³_per_s": 1.2e-09, "cross_section_cm²": {"150 K": 2.6e-16, "450 K": 1.5e-16}, "its_activation_energy_near_300_K_eV": -0.01}}, "agreement_between_methods": {"the_level_lies": {"in the gap's lower half": "HSE06, DD-r²SCAN, HISS and r²SCAN"}, "the_lower_barrier_on_the_curves_is": {"neither, within 0.05 eV or both too high": "HSE06, DD-r²SCAN and HISS", "the electron's": "r²SCAN"}, "the_electron's_capture_is": {"not inverted": "HSE06 and r²SCAN", "inverted": "DD-r²SCAN and HISS"}, "the_hole's_capture_is": {"not inverted": "HSE06, DD-r²SCAN, HISS and r²SCAN"}, "range_of_λ_among_the_hybrids_as_percent_of_its_mean": 12}, "atoms_in_HSE06": {"orbital_that_takes_the_carrier": "By Löwdin's projections at x = 0.5 and one k-point, which can make like atoms differ, it has 53% on N1 (mostly p) and 27% on O1 (mostly p), and 1% on the half of the atoms that is furthest from the defect.", "bonds_and_near_distances_that_change_most_Å_from_+1_to_0": ["O1–N1 1.512 → 2.391", "Hf3–N1 3.401 → 2.778", "Hf1–N1 2.805 → 2.382", "Hf4–O1 2.267 → 2.098", "Hf5–O1 2.303 → 2.146", "Hf2–N1 2.312 → 2.441"], "columns": "atom | place at x = 0, in Å from the defect's middle | move to x = 1, in Å | moments at x = 0 and 1, in μB | Bader charges likewise", "nearest_atoms": ["Si1 | 0.82 0.70 0.85 | -0.02 -0.14 -0.06 | 0.00 0.03 | 3.25 3.23", "N1 | -0.43 0.21 -0.26 | 0.17 -0.62 0.03 | 0.00 0.67 | -1.23 -1.54", "O1 | -0.93 1.54 -0.79 | -0.08 0.21 -0.16 | 0.00 0.14 | -0.98 -1.30", "O2 | 1.97 -0.46 1.02 | 0.09 -0.02 0.02 | 0.00 0.02 | -1.54 -1.53", "O3 | 1.42 2.04 0.11 | -0.03 -0.12 -0.04 | 0.00 0.00 | -1.54 -1.55", "O4 | 0.93 1.18 2.46 | -0.03 -0.07 -0.05 | 0.00 0.00 | -1.53 -1.53", "Hf1 | -2.01 -1.98 0.47 | 0.08 0.04 0.01 | 0.00 0.02 | 2.76 2.75", "Hf2 | -1.57 0.14 -2.27 | 0.03 0.06 0.06 | 0.00 0.03 | 2.74 2.75", "Hf3 | 0.78 -2.54 -1.86 | -0.04 0.07 0.04 | 0.00 0.02 | 2.72 2.74", "O5 | -2.60 -1.38 -1.45 | -0.01 0.04 0.00 | 0.00 0.00 | -1.37 -1.37", "O6 | 0.01 -1.02 -3.12 | 0.00 0.03 -0.02 | 0.00 0.00 | -1.42 -1.42", "O7 | -0.84 -3.45 -0.83 | 0.00 -0.03 0.01 | 0.00 0.01 | -1.42 -1.41", "O8 | -0.94 -1.11 2.08 | -0.04 -0.01 0.09 | 0.00 0.01 | -1.37 -1.35", "Hf4 | 0.70 2.74 -1.81 | -0.06 -0.03 -0.01 | 0.00 0.01 | 2.79 2.78", "Hf5 | -2.00 3.15 0.46 | 0.04 -0.04 -0.06 | 0.00 0.01 | 2.77 2.78"]}, "curves_in_HSE06": {"columns": "x | Q in u½Å | the cell's energy in eV above its own minimum, of N_O–Si_Hf(+1) | of N_O–Si_Hf(0). Brackets mark a point that the curve leaves out, as one charge's electrons are changing their state there or before it, and a dash one that wasn't obtained.", "points": ["-0.41 | -1.81 | 2.672 | –", "-0.33 | -1.45 | 1.459 | –", "-0.24 | -1.04 | 0.639 | –", "-0.16 | -0.70 | 0.254 | (3.443)", "0.00 | 0.00 | 0.000 | (2.996)", "0.17 | 0.73 | 0.167 | 2.317", "0.33 | 1.45 | 0.544 | 1.427", "0.50 | 2.18 | 1.017 | 0.744", "0.67 | 2.90 | 1.521 | 0.307", "0.83 | 3.63 | 2.017 | 0.072", "1.00 | 4.35 | 2.473 | 0.000", "1.23 | 5.35 | 3.005 | 0.124", "1.51 | 6.56 | (3.670) | 0.593", "1.78 | 7.75 | (4.527) | 1.420", "2.05 | 8.91 | – | 2.616"]}, "host_crystal": {"primitive_cell_Å": ["5.1136 0.0000 -0.0068", "0.0000 5.1816 0.0000", "-0.8647 0.0000 5.2237"], "supercell_matrix": [[-1, 2, -1], [1, 2, 1], [2, -1, -1]], "nearest_image_Å": 12.4, "means_over_directions_in_r²SCAN": {"optical_permittivity": 4.55, "static_permittivity": 17.6, "mean_longitudinal_optical_phonon_meV": 83}, "masses_of_one_band_and_valley_in_HSE06": {"electron": {"density_of_states": 1.6, "harmonic_mean": 1.3}, "hole": {"density_of_states": 3.1, "harmonic_mean": 2.7}}}, "notes_on_the_results": {"notes_with_values_in_HSE06_unless_they_name_another_method": ["In N_O–Si_Hf(+1), N has left its site.", "N_O–Si_Hf(+1) is never the lowest charge (a negative U), by at least 0.02 eV: +2 and -1 are equal at 2.19 eV from the valence band's edge, though their lowest states and its own aren't all on one kind of site.", "At the other charge's structure N_O–Si_Hf(+1) has a lower electronic state than the one whose values are given: by 0.64 eV in HSE06 (net spin 2 μB), 0.89 eV in DD-r²SCAN (net spin 2 μB), 0.93 eV in HISS (net spin 2 μB) and 0.43 eV in r²SCAN (net spin 2 μB).", "N_O–Si_Hf(0) is never the lowest charge (a negative U), by at least 0.27 eV: +2 and -1 are equal at 2.19 eV from the valence band's edge, though their lowest states and its own aren't all on one kind of site.", "In HSE06, DD-r²SCAN and HISS the carrier changes its orbital on the defect between the minima. The curves keep to one orbital, so barriers beyond that change are less sure.", "In HSE06, DD-r²SCAN, HISS and r²SCAN an atom moves by over 0.6 Å, so one straight vibration describes the change only roughly."]}, "run_times": ["HSE06 relaxation and search for lower electronic states in our DFT code, 3 runs (144 atoms): 32 to 52 s each on one H100.", "HSE06 in our DFT code: both charges' relaxations, the points of both curves, and the searches for lower electronic states (144 atoms): 349 s on one H100.", "HSE06 relaxation of the perfect supercell, and band edges in the primitive cell, in our DFT code (144 atoms): 19 s on one H200.", "HSE06 electron–phonon couplings with the band edges in our DFT code (144 atoms): 71 s on one H100.", "DD-r²SCAN in our DFT code: both charges' relaxations, the points of both curves, and the searches for lower electronic states (144 atoms): 440 s on one H100.", "DD-r²SCAN relaxation of the perfect supercell, and band edges in the primitive cell, in our DFT code (144 atoms): 17 s on one H200.", "HISS in our DFT code: both charges' relaxations, the points of both curves, and the searches for lower electronic states (144 atoms): 432 s on one H100.", "HISS relaxation of the perfect supercell, and band edges in the primitive cell, in our DFT code (144 atoms): 49 s on one H200.", "r²SCAN in our DFT code: both charges' relaxations, the points of both curves, and the searches for lower electronic states (144 atoms): 1,549 s on 32 vCPUs (AMD EPYC 9755).", "r²SCAN relaxation of the perfect supercell, and band edges in the primitive cell, in our DFT code (144 atoms): 20 s on 32 vCPUs (AMD EPYC)."]}